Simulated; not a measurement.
{"formula": "Cs2PuSe3", "space_group": "C2/c", "property": "magnetic ground state among collinear orders", "method": {"name": "r²SCAN+rVV10", "program": "dft", "known_error": "On compounds of Ce, Yb and the actinides in our tests, it told rightly whether a magnet has a net moment or is an antiferromagnet in 29 of 41, and gave moments to 30 of 43 that have no magnetic order."}, "notes": ["The moments are spins alone, and a site's is that within a sphere whose radius is about 0.4 of its atom's shortest bond.", "A label such as Se1 counts that element's sites, in the structure's order.", "The values with spin–orbit coupling rest on a further run, with no atom moved and the spins started along c. All the others leave it out. A small change in an actinide's spin doesn't show that the coupling matters little.", "A partly filled 5f shell has several states in r²SCAN, and a calculation can end in one that is up to 0.1 eV per atom above the lowest, with another gap and another ranking of the magnetic orders.", "The moments on plutonium are the spins alone, without the orbital moment, which opposes the spin and is usually as large or larger. The real moments on plutonium, and their order, may be quite different, or they may vanish. With five 5f electrons plutonium's real moment is about 1 μB at most, and with six it is zero, so a larger spin here doesn't mean a larger real moment.", "r²SCAN puts the filled 5f levels of plutonium too high and the empty ones too low, so the real gap may be much wider than r²SCAN's."], "caution": "Some of these results are doubtful; see the notes after them.", "values": {"magnetic_order": "ferromagnetic", "kind_of_order_is_decided_in_this_method": false, "net_moment_μB_per_formula_unit": 4.0, "magnetisation_T": 0.19, "site_moments_μB": {"Pu": 4.09, "Se1": -0.13, "Se2": -0.12}, "with_spin_orbit": {"sizes_of_spin_moments_μB": {"Pu": 3.87}, "net_spin_moment_μB_per_formula_unit": 3.87}, "without_it_on_the_same_k_points": {"sizes_of_spin_moments_μB": {"Pu": 4.09}, "net_spin_moment_μB_per_formula_unit": 4.0}, "list_of_orders_from_another_structure_or_filling": [{"order": "spins opposed in half of the Pu–Pu pairs at 4.12 Å and half at 8.05 Å", "energy_meV_per_magnetic_atom": -52}, {"order": "spins opposed in half of the Pu–Pu pairs at 4.12 Å and all at 8.05 Å", "energy_meV_per_magnetic_atom": -51}, {"order": "spins opposed in half of the Pu–Pu pairs at 4.12 Å and none at 8.05 Å", "energy_meV_per_magnetic_atom": -51}, {"order": "spins opposed in all of the Pu–Pu pairs at 4.12 Å and half at 8.05 Å", "energy_meV_per_magnetic_atom": -32}, {"order": "parallel spins", "energy_meV_per_magnetic_atom": 0}]}, "structure": {"cell": {"a": 13.154, "b": 9.506, "c": 7.701, "beta": 94.47}, "sites": [["Cs", "8f", 0.1561, 0.1619, 0.2037], ["Pu", "4e", 0, 0.5794, 0.25], ["Se", "4e", 0, 0.8563, 0.25], ["Se", "8f", 0.1402, 0.4692, 0.5004]], "relaxed_in": "r²SCAN+rVV10", "starting_structure": "a calculated one from the Alexandria database"}, "ground_state": {"method": "r²SCAN+rVV10", "program": "dft", "energy_above_hull_meV_per_atom": 97}, "notes_on_the_results": {"notes": ["By their coarse meshes of k-points, the list's energies can be several meV off.", "The magnetic order is undecided, since an order that lay near or below parallel spins in rougher runs has no final run on this structure. The values are for the lowest that has one.", "This is the lowest state found from nine collinear starts. The list's distances and energies, per Pu, are from rougher runs with fewer k-points, on the structure to which parallel spins first relaxed. With the two compared states relaxed and with the full k-points, the best other state lies 15.1 meV per Pu higher. The list leaves out further states, from −0.4 up.", "Parallel spins gain 75 meV per Pu by a distortion that changes the crystal's symmetry, to which an opposed order led. Much of that gain may come from another filling of the f orbitals, and not from the atoms' moves.", "A distortion to a lower symmetry strains the crystal by up to 0.8% and shifts atoms by up to 0.03 Å, which is averaged out in the structure that is given. Before that averaging, Pu has 5 Se at 2.63 to 2.82 Å.", "Another order, which lay 32 meV per Pu below parallel spins in the rougher runs, has no final run on this state's structure. So their lead may be smaller.", "The list is from before parallel spins gained 75 meV per Pu, so its differences hold much of that gain, and aren't couplings of the spins."]}}